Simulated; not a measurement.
{"formula": "FeRhIrPd", "space_group": "P4mm", "property": "magnetic moments under pressure", "method": {"name": "r²SCAN, from cells of slightly less and more volume with the shape and atoms relaxed, at 0 K", "program": "dft", "known_error": "In our tests of r²SCAN on three strongly magnetic metals, the net moment's fall with pressure was within 12% of the measured one in two of them, but three times too small in YFe₂, and in 29 crystals whose d ln m/d ln V was 1 or more, another meta-GGA found no magnetic order in half, and typically differed by a factor of two in the rest."}, "notes": ["The values leave out spin–orbit coupling.", "The remaining notes are on the crystal's structure and ground state.", "r²SCAN puts the magnetic metals Cr, Fe and Co too low in energy beside many of their compounds, so one that has been made can seem unstable, most of all where that element is among its competing phases.", "r²SCAN can give a metal moments that are too large, or that the real one lacks, and can choose the wrong order."], "caution": "The crystal's structure or ground state is in some doubt; see the notes after the results.", "structure": {"cell": {"a": 2.73, "c": 7.434}, "sites": [["Fe", "1a", 0, 0, 0], ["Rh", "1a", 0, 0, 0.4847], ["Ir", "1b", 0.5, 0.5, 0.2321], ["Pd", "1b", 0.5, 0.5, 0.7544]], "relaxed_in": "r²SCAN", "starting_structure": "a calculated one from the Alexandria database"}, "values": {"log_moment_slope_with_log_volume": 0.78, "hydrostatic_bulk_modulus_GPa": 232}, "ground_state": {"method": "r²SCAN", "program": "dft", "energy_above_hull_meV_per_atom": 90, "magnetic_order": "antiferromagnetic"}, "notes_on_the_results": {"notes": ["With 2% less and more volume (steps of 0.02 in ln V), and the shape and atoms relaxed, in the same magnetic order, the pressure changes by +4.88 and −4.41 GPa, which is a bulk modulus of 232 GPa. Each 1% of volume changes a by 0.32% and c by 0.36%.", "The integral of the spin density's size, which is 1.01 μB per atom, changes by −1.58% when squeezed and by +1.52% when stretched, so d ln m/d ln V is 0.78.", "The remaining notes are on the crystal's structure and ground state.", "Against the structure on which the magnetic orders were first compared, the lowest one's relaxation strains the crystal by up to 1.8% and shifts atoms by up to 0.05 Å."]}, "run_times": {"this_property": ["r²SCAN relaxation in a fixed cell, 7 runs (8 atoms, 810 k-points, spin-polarised): from 12 s (1 step) to 26 s (4 steps) on 16 vCPUs, summing to 2.2 min."]}}